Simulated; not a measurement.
{"formula": "KIrPtGe2", "space_group": "I-4m2", "property": "optical response and colour of a metal", "method": {"name": "r²SCAN", "program": "dft", "known_error": "In our tests on 21 metals, its reflectance near 633 nm missed the measured one by 4 percentage points in the median, but by 19 to 28 in copper, TiN and AuAl₂, and in an earlier test by 38 in VN."}, "notes": ["The spectrum is that of independent particles, without local fields or spin–orbit coupling. The free electrons' damping isn't calculated, but taken as 0.1 eV. The transitions between bands are smeared by 0.1 eV, and their lifetimes, which would smooth peaks and dips, are left out.", "A reflectance is a flat surface's at normal incidence, and the colour is that of its mirror reflection in daylight. They and ε are means over polarisations. The film is free-standing and has that mean ε, and the sunlight is AM1.5G. The sphere is far smaller than the wavelength, and a value for a range is a mean over photon energy.", "The lowest plasmon is taken as the first energy at which ε₁ rises through zero with an ε₂ under 2, or under 5 if that zero is sharp. The strongest peak of energy loss can lie far higher. Over 8 eV ε₁ often grazes zero, so the plasmon can be many eV wide, and another zero could have counted. Its energy hasn't been tested against measurement."], "values": {"unscreened_plasma_energy_of_free_electrons_eV": 3.02, "least_unscreened_plasma_energy_over_polarisations_eV": 1.7, "polarisation_of_plasmon_and_onset": "across c", "lowest_plasmon_eV": 13.27, "interband_onset_eV": null, "reflectance_percent": {"450 nm": 50, "550 nm": 43, "633 nm": 44, "650 nm": 44}, "permittivity_at_633_nm": {"ε1": 8.1, "ε2": 15}, "interband_ε2": {"0.5 eV": 15, "0.75 eV": 4.5, "1 eV": 5.2, "1.25 eV": 9.0, "1.5 eV": 15, "2 eV": 15, "3 eV": 12, "5 eV": 5.3}, "colour_CIELAB": {"L*": 72, "a*": 1, "b*": -5, "C*": 5}, "sunlight_absorbed_by_an_opaque_piece_percent": 56, "daylight_through_a_10_nm_film_percent": 28, "width_of_hyperbolic_range_eV": 0.04, "absorption_of_a_small_sphere_in_water_um2_per_um3": {"400 to 700 nm": 15, "700 to 1350 nm": 4.6}, "mean_interband_ε2_from_800_to_2500_nm": 8.4}, "structure": {"cell": {"a": 4.034, "c": 13.722}, "sites": [["K", "2a", 0, 0, 0], ["Ir", "2c", 0, 0.5, 0.25], ["Pt", "2d", 0, 0.5, 0.75], ["Ge", "4e", 0, 0, 0.3537]], "relaxed_in": "r²SCAN", "starting_structure": "a calculated one from the Alexandria database"}, "ground_state": {"method": "r²SCAN", "program": "dft", "energy_above_hull_meV_per_atom": 0, "magnetic_order": "none"}, "notes_on_the_results": {"notes": ["The free electrons' plasma energy is 3.02 eV (3.5 across c and 1.7 along c). The plasmon is given for light polarised across c, where the crystal conducts best. That polarisation's ε₁ first rises through zero at 0.87 eV, but with an ε₂ of 6.7 that is too damped to count as a plasmon. The lowest zero that is sharp, or has little loss, is the plasmon at 13.27 eV.", "Up to 8 eV, the mean ε₂ of the transitions between bands has local peaks of 20 at 2.6 eV and 6.2 at 6.2 eV. For light polarised across c, the ε₂ of the transitions between bands is already over 1 at 0.3 eV, the lowest energy that is looked at, so no onset is given. A clear window, in which it stays under 1 just above the plasmon, is looked for only where the plasmon lies under 5 eV.", "At 633 nm, depending on the polarisation, it reflects 44% across c and 42% along c, a contrast of 2 points.", "Between 0.5 and 5 eV, a small sphere of it in water absorbs with its most prominent peak at 0.82 eV, where its cross-section for each volume is 9.1 μm² per μm³ and ε is −3.0 + 6.9i for the polarisation that absorbs most. By 5 eV that cross-section has risen further, to 67. The sphere's plasmon needs ε₁ near −3.5 and a small ε₂.", "From 2.80 eV to 6.31 eV, ε₁ is negative for one polarisation and positive for another, and that is the widest of several such stretches. But to count as hyperbolic it has to be larger in size than ε₂ in both, and no such range is 0.05 eV wide. Within that stretch it comes nearest at 5.16 eV, where ε is −3.0 + 4.7i across c and 5.8 + 5.1i along c."]}, "run_times": {"this_property": ["r²SCAN single point with independent-particle optics (5 atoms, 512 k-points, 81 bands, k·p interpolation between the k-points): 87 s on 4 vCPUs (Intel Xeon)."]}}